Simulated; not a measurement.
{"formula": "NaYRuH6", "space_group": "F-43m", "property": "point defect", "of": {"defect": "Y on Ru's site"}, "method": {"name": "DD-RSH-CAM supercell at one k-point, with the atoms held where r²SCAN left them after a search in PBEsol, and corrected for its size", "program": "VASP 6.6.1, with our DFT code for the band gap and the permittivities, and pydefect 0.10.1 for the correction"}, "notes": ["Charges from +1 to −1 were calculated, in a supercell of 72 atoms whose images lie 9.9 Å apart. There, at one mean-value k-point, away from Γ, VASP relaxed twelve defect structures with PBEsol, and then, with r²SCAN, the best at each charge that the defect held. A relaxation stops, often at its first step in the second functional, once it is predicted to gain under 4 meV more in the first or 8 meV in the second, and that gain is counted. One that runs out of steps may have up to 50 meV left. The size correction (after Kumagai and Oba) uses a static permittivity of 11.8.", "VASP then ran DD-RSH-CAM on three of the defect's structures and on the perfect cell, with the atoms held. Those are the states that were stable in r²SCAN or might become so, and the hybrid hasn't tested any other charge. The valence-band top is the perfect cell's highest level, moved by r²SCAN's step from its k-point to the true top, and the gap of 5.1 eV is DD-RSH-CAM's by our DFT code. DD-RSH-CAM's share of exact exchange falls from 100% at short range to 20% at long range, which is the inverse of the crystal's electronic permittivity, and is half way between at 0.4 Å. Where a band edge is made of d levels whose shell isn't full, DD-RSH-CAM's gap can be far too wide: by 1 to 3 eV in the monoxides from MnO to NiO (Liu et al., 2020, J. Phys.: Condens. Matter 32, 015502). In our tests it is 0.7 eV too wide in TiO₂, whose shell is empty, and in LiCoO₂, whose cobalt has no moment, it is 6.5 eV where HSE06 gives 4.2.", "Only the nearest neighbours are listed, so longer bonds may be left out.", "The remaining notes are on the crystal's structure and ground state.", "The gap in r²SCAN is typically 20 to 30% too narrow, by our tests."], "caution": "Some of these results are doubtful; see the notes after them.", "values": {"host_band_gap_eV": 5.07, "stable_charges": [1, 0], "further_charges_may_be_stable": true, "transition_levels": [{"charges": "+1/0", "above_valence_band_eV": 3.9, "below_conduction_band_eV": 1.17}]}, "structure": {"cell": {"a": 6.994}, "sites": [["Na", "4a", 0, 0, 0], ["Y", "4b", 0.5, 0.5, 0.5], ["Ru", "4c", 0.25, 0.25, 0.25], ["H", "24g", 0.0075, 0.25, 0.25]], "relaxed_in": "r²SCAN", "starting_structure": "a calculated one, made by putting other elements into a structure from the Materials Project or the Crystallography Open Database and relaxing it with the learned potential PET-OMat"}, "ground_state": {"method": "r²SCAN", "program": "our DFT code", "energy_above_hull_meV_per_atom": 0, "magnetic_order": "none"}, "notes_on_the_results": {"notes": ["As the Fermi level rises through the gap, the defect's charge goes from +1 to 0. (+1/0) lies 3.90 eV above the valence-band top and 1.17 eV below the conduction-band bottom. No negative state was found to be stable in the gap (but no starting structure put a second electron into the first one's distortion).", "Counting from the valence-band top, the study from r²SCAN's energies, in HSE06's gap of 3.9 eV, has (+1/0) at 3.24 eV. That puts (+1/0) 0.71 eV below HSE06's conduction-band bottom. That study's energy at a charge of 0 isn't plain r²SCAN's, whose self-interaction tends to spread a carrier. The trapped electron's energy is taken from its orbital, as calculated in the same structure without that carrier.", "At a charge of +1, it has 6 H at 1.97 to 2.12 Å, where Ru had 6 H at 1.70 Å, and lies 0.9 Å off the site, and one Na atom has moved 0.8 Å away from the defect's site. At a charge of 0, with one unpaired electron and 67% of the atoms' spin on two Y, it has 6 H at 1.99 to 2.10 Å, where Ru had 6 H at 1.70 Å, and lies 0.5 Å off the site, and 3 H atoms have moved 0.6 to 0.8 Å away from the defect's site.", "With self-interaction taken out, the study in r²SCAN traps an electron 0.71 eV from the conduction-band bottom, at a charge of 0. Methods can differ by half an eV or more on such a carrier, even on one structure.", "At a charge of −1 the extra electrons spread widely from each of the search's usual starting structures that settled in PBEsol, whose conduction band lies too low. So four distorted starting structures were relaxed again at a k-point where that band lies 0.33 eV higher. The lowest structure that kept those electrons localised wasn't the best at that charge back at the usual k-point. A DX centre isn't ruled out."], "on_the_method": {"known_error": "This sort of defect wasn't checked systematically, but donors' levels deeper than 0.1 eV were 0.4 eV from measured ones on average, and anion vacancies' 0.2 eV."}}, "run_times": {"this_property": ["Our DFT code, r²SCAN DFPT permittivity and Born charges with their ground state (9 atoms, 6×6×6 k-mesh, further k-points of its own for the field's response): 5 s on 4 vCPUs (AMD EPYC).", "Our DFT code, RPA@r²SCAN dielectric matrix at one q-point with its ground state (9 atoms, 2×2×2 k-mesh, 768 empty bands, 150 eV screening cutoff): 12 s on 4 vCPUs (Intel Xeon).", "Our DFT code, DD-RSH-CAM single point (9 atoms, 5×5×5 k-mesh): 11 s on 16 vCPUs (Intel Xeon).", "Our DFT code, DD-RSH-CAM's screened stand-in single point with band energies (9 atoms, 5×5×5 k-mesh, bands at 3 k-points): 27 s on 16 vCPUs (Intel Xeon).", "Our DFT code, r²SCAN single point (9 atoms, 5×5×5 k-mesh): 5 s on 4 vCPUs (Intel Xeon).", "Our DFT code, HSE06 single point with band energies (9 atoms, 5×5×5 k-mesh, bands at 3 k-points): 11 s on 16 vCPUs (Intel Xeon).", "Our DFT code, r²SCAN single point with band energies (9 atoms, 6×6×6 k-mesh, bands at 4 k-points): 8 s on 4 vCPUs (Intel Xeon).", "Our DFT code, r²SCAN DFPT Γ-point phonons, permittivity and Born charges with their ground state (9 atoms, 6×6×6 k-mesh, further k-points of its own for the field's response): 20 s on 16 vCPUs (Intel Xeon).", "pydefect, finite-size charge corrections, 17 runs: 1 to 3 s each on 4 vCPUs (AMD EPYC), summing to 40 s.", "Its runs, timed or not, include those on the perfect crystal, and the semilocal search for the defect's structures."]}}